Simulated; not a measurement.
{"material": "amorphous Si₅₁Al₃₈P₁₁ oxide", "family": "silicate glasses and oxynitrides", "design": {"base": "Si", "second": "P", "second_percent": 11, "third": "Al", "third_percent": 38, "fourth": null, "fourth_percent": 0, "nitrogen": 0}, "nominal_atomic_percent": {"Al": 13.26, "O": 65.1, "P": 3.84, "Si": 17.8}, "method": "The learned potential PET-MAD-S 1.6 cooled 6 melts of about 101 atoms (starting temperature 4100 to 4500 K) at 90 to 98 K/ps, with its pressure corrected to DFT's, to 45% of their starting temperature, and then to 300 K in a few ps. r²SCAN+rVV10 then relaxed each glass's atoms and volume at 0 K. Springs kept the hot anions from pairing. So fast a quench leaves more disorder than a real glass has, and the composition may really crystallise or unmix. VASP then calculated the cells in r²SCAN+rVV10 at one k-point, without spin. A cell counts as relaxed if no force is over 0.15 eV/Å. A learned potential proposes how the ions follow a strain or a field, and directions in which it slides are pinned. That can leave one cell's modulus a fifth too high. The moduli are Voigt's averages, an upper bound. Neighbours are counted within 1.32 times the cation's usual distance to its three nearest anions, and their means are over the cations. The mean bond length averages each kind of bond's median. The formation energy is from the elements' crystals and molecules, whose runs had their own cutoff and k-meshes, with no correction. The electrons' responses are plain r²SCAN's. The spectrum is of independent electrons on a finer mesh, with the empty bands raised by HSE06's shift. Tauc's line is fitted where α is 30,000 to 200,000 per cm, and no gap is given where it ends well below the cells' lowest transitions. The index is at 633 nm, from ε∞ in a finite field, with that spectrum's dispersion.", "check_against_measurements": {"summary": "Against measurements on dense films and bulk glasses of oxides and oxynitrides, this method's mean error, and its root-mean-square error in a change, were: density 1% low and 5% (45 cases); Young's modulus 18% low and 21% (29 cases); index 1% high and 3% (34 cases); dielectric constant κ 3% low and 37% (76 cases); Tauc gap 13% low and 23% (31 cases, and 1 with no value). Over amorphous materials of all sorts, they were 1% high and 2% for 50 bond lengths, and 1% high and 13% for 53 coordination numbers. No formation energy or thermal conductivity was compared.", "properties": {"density": {"bar": "met", "least_change_taken_as_resolved": "12%"}, "Young's modulus": {"bar": "missed, with an error in a change of 21% (23% among films), against a bar of 11% and 64% for predicting no change", "least_change_taken_as_resolved": "26%"}, "refractive index": {"bar": "missed, with an error in a change of 4.1% among films, against a bar of 3.5% and 19% for predicting no change", "least_change_taken_as_resolved": "7%"}, "dielectric constant κ": {"bar": "missed, with an error in a change of 37% (45% among films), against a bar of 15% and 90% for predicting no change", "least_change_taken_as_resolved": "57%"}, "Tauc gap": {"bar": "missed, with an error in a change of 23%, against a bar of 9% and 39% for predicting no change", "least_change_taken_as_resolved": "26%"}, "mean bond length": {"bar": "missed, with an error in a change of 2.7% among films, against a bar of 2% and 22% for predicting no change", "least_change_taken_as_resolved": "4%"}, "mean coordination number": {"bar": "missed, with an error in a change of 13% (15% among films), against a bar of 10% and 69% for predicting no change", "least_change_taken_as_resolved": "17%"}}}, "density_g_per_cm3": {"mean": 2.53, "standard_error": 0.034, "cells": 6}, "youngs_modulus_gpa": {"mean": 86.609, "standard_error": 3.001, "cells": 6}, "refractive_index": {"mean": 1.536, "standard_error": 0.01, "cells": 4}, "static_dielectric_constant": {"mean": 5.143, "standard_error": 0.172, "cells": 4}, "tauc_gap_ev": {"mean": 6.647, "standard_error": 0.077, "cells": 4}, "mean_coordination": {"mean": 4.123, "standard_error": 0.018, "cells": 6}, "mean_bond_length_angstrom": {"mean": 1.674, "standard_error": 0.003, "cells": 6}, "formation_energy_ev_per_atom": {"mean": -2.957, "standard_error": 0.007, "cells": 6}, "reuss_lower_bound_on_youngs_modulus_gpa": 79.908, "neighbours": {"Al": {"O": {"number": 4.284, "median_distance_angstrom": 1.78}}, "O": {"Al": {"number": 0.878, "median_distance_angstrom": 1.78}, "P": {"number": 0.233, "median_distance_angstrom": 1.522}, "Si": {"number": 1.101, "median_distance_angstrom": 1.621}}, "P": {"O": {"number": 4.0, "median_distance_angstrom": 1.522}}, "Si": {"O": {"number": 4.028, "median_distance_angstrom": 1.621}}}, "spectrum": {"note": "Near and below the gap it includes the defect states that so fast a quench leaves.", "photon_energy_ev": [5.6, 6.1, 6.6, 7.1, 7.6, 8.1, 8.6, 9.1, 9.6], "epsilon_2": [0.0, 0.001, 0.014, 0.06, 0.14, 0.254, 0.401, 0.62, 0.801]}, "notes_on_the_results": {"remarks": ["HSE06's highest filled and lowest empty levels at Γ, which may be a defect's, lie 6.06, 5.96, 6.04, 6.06 eV apart in the cells. It puts the six levels on each side of the gap 1.15 eV further apart, on average, than r²SCAN does.", "Tauc's line is fitted to the cells' mean r²SCAN spectrum of independent electrons, raised by that much, where α is 30,000 to 200,000 cm⁻¹. α first reaches 10,000 cm⁻¹ at 7.00 eV and 100,000 cm⁻¹ at 8.65 eV.", "The cells' own indices are 1.517, 1.539, 1.525, 1.562, and those cells' mean density is 2.545 g/cm³."]}, "run_times": ["melt and quench on the learned potential PET-MAD-S 1.6 (with VASP's single points, to correct its pressure), 6 runs (97 to 103 atoms): 7,112 to 7,988 s each on 4 vCPUs (AMD EPYC).", "r²SCAN+rVV10 relaxation in VASP, 6 runs (97 to 103 atoms): 191 to 763 s each on 16 vCPUs (AMD EPYC, Intel Xeon).", "r²SCAN response to a field in VASP, 4 runs (98 to 103 atoms): 670 to 2,358 s each on 16 vCPUs (AMD EPYC, Intel Xeon).", "r²SCAN response to a field in VASP (again, by damped steps, as the Born charges had missed their sum rule) (103 atoms): 1,613 s on 16 vCPUs (AMD EPYC).", "r²SCAN+rVV10 force constants in VASP, 4 runs (98 to 103 atoms): 583 to 713 s each on 16 vCPUs (AMD EPYC).", "r²SCAN+rVV10 elastic constants in VASP, 6 runs (97 to 103 atoms): 578 to 1,243 s each on 16 vCPUs (AMD EPYC, Intel Xeon).", "HSE06 levels in VASP, 4 runs (98 to 103 atoms): 117 to 163 s each on 16 vCPUs (AMD EPYC, Intel Xeon).", "r²SCAN optical spectrum in VASP, 4 runs (98 to 103 atoms): 295 to 835 s each on 16 vCPUs (AMD EPYC, Intel Xeon)."]}